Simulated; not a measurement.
{"formula": "Zn3Cr3O8", "space_group": "R-3m", "property": "relaxed structure and formation energy", "method": {"name": "r²SCAN+U (U = 1 eV on Cr)", "program": "dft", "known_error": "On oxides and halides with a U in our tests, it missed measured formation enthalpies by 0.03 eV per atom and volumes by 1% on average. Its competing phases and elements may have used any of our builds. Put on one zero, their energies agreed within 0.13 meV per atom in nine of ten, but about one magnetic run in fifty ended in another state."}, "notes": ["A learned potential took the relaxation's first steps, and DFT finished it. No distortion of lower symmetry was looked for, except any that an order of spins or orbitals brings, so the crystal may be unstable against one.", "The hull is built from a list of measured and predicted phases of these elements, in the same method. Most of those were relaxed by a learned potential and then loosely by DFT, which in a few left the potential's cell as it was.", "The energies of the metals with a U, and of O₂, F₂ and Cl₂, each have a shift that is fitted to measured formation enthalpies.", "The states at the Fermi level are averaged over about 0.1 eV.", "A label such as Zn1 counts that element's sites, in the structure's order.", "The formation energy is relative to hcp Zn, Cr's fitted energy and O₂'s fitted energy.", "Our list of phases has no other structure of this formula, so none was compared.", "r²SCAN+U can choose the wrong magnetic order, or give one to a crystal that really has none."], "caution": "Some of these results are doubtful; see the notes after them.", "structure": {"cell": {"a": 5.9, "c": 14.433}, "sites": [["Zn", "3a", 0, 0, 0], ["Zn", "6c", 0, 0, 0.3778], ["Cr", "9d", 0.5, 0, 0.5], ["O", "6c", 0, 0, 0.2399], ["O", "18h", 0.1543, 0.8457, 0.093]], "relaxed_in": "r²SCAN+U (U = 1 eV on Cr)", "before_relaxation": {"source": "a calculated one from the Alexandria database", "space_group": "R-3m", "cell": {"a": 6.005, "c": 14.683}, "sites": [["Zn", "3a", 0, 0, 0], ["Zn", "6c", 0, 0, 0.3769], ["Cr", "9d", 0.5, 0, 0.5], ["O", "6c", 0, 0, 0.2395], ["O", "18h", 0.1542, 0.8458, 0.0919]]}}, "values": {"formation_energy_eV_per_atom": -2.048, "energy_above_hull_meV_per_atom": 28, "band_gap_eV": 0.0, "states_at_fermi_level_per_eV_per_atom": 0.28, "unenhanced_sommerfeld_coefficient_mJ_per_K2_per_mol_of_atoms": 0.67, "density_g_per_cm3": 5.5, "volume_Å3_per_atom": 10.36, "magnetic_order": "ferromagnetic", "kind_of_order_is_decided_in_this_method": true, "net_moment_μB_per_formula_unit": 8.0, "dimensions_of_bonding": 3, "is_polar": false, "nearest_neighbours_Å": {"Cr–O": 1.96, "Zn–O": 1.96}, "neighbours": {"Zn1": "6 O at 2.07 Å [ZnO₆ octahedron, angles 83 to 97°]", "Zn2": "4 O (3 at 1.96 and 1 at 1.99 Å) [ZnO₄ tetrahedron]", "Cr": "6 O (4 at 1.96 and 2 at 2.00 Å) [CrO₆ octahedron, angles 84 to 96°]", "O1": "1 Zn at 1.99 Å and 3 Cr at 2.00 Å", "O2": "2 Cr at 1.96 Å and 2 Zn at 1.96 and 2.07 Å"}, "shortest_distances_of_other_pairs_Å": {"Zn–Cr": 2.95, "Cr–Cr": 2.95, "Zn–Zn": 3.47}, "lowest_mixture_of_other_formulas": [{"formula": "ZnCr2O4", "space_group": "Fd-3m", "share_of_atoms": 0.667, "formation_energy_eV_per_atom": -2.261, "structure_is_from": "the Materials Project"}, {"formula": "ZnO", "space_group": "P6_3mc", "share_of_atoms": 0.191, "formation_energy_eV_per_atom": -1.71, "structure_is_from": "the Materials Project"}, {"formula": "ZnCrO4", "space_group": "Cmcm", "share_of_atoms": 0.143, "formation_energy_eV_per_atom": -1.701, "structure_is_from": "the Materials Project"}], "energy_above_that_mixture_meV_per_atom": 28}, "notes_on_the_results": {"notes": ["Through its 6 O, Zn1 shares edges with 6 Cr, and corners with 6 Zn (Zn–O–Zn 119°). Through its 4 O, Zn2 shares corners with 3 Zn (Zn–O–Zn 119°) and 9 Cr. Through its 6 O, Cr shares edges with 2 Zn and 4 Cr, and corners with 6 Zn.", "The relaxed crystal is itself among the listed phases, one from Alexandria.", "Occupations of the d shells' natural orbitals, out of 1 for each spin, with U = 1 eV on Cr: Cr, majority 0.98 × 2, 0.82, 0.35, 0.32 and minority 0.26, 0.25, 0.11, 0.09 × 2.", "The electrons with a U may settle in several states, and this is the lowest that a search found in this cell.", "It has no gap, as the valence and conduction bands overlap, by at least 0.28 eV.", "The crystal comes out as a metal with its U, which suits insulators: a U favours moments, and an order of charges or orbitals that would open a gap can be missed."]}, "run_times": {"relaxation_and_ground_state": ["The learned potential PET-OMat, first guess at the structure, which DFT may not use (14 atoms): 8 s on 4 vCPUs (AMD EPYC).", "r²SCAN+U single point, 14 runs (14 atoms, spin-polarised): from 6 s (50 k-points, light settings) to 53 s (784 k-points) on 4 vCPUs, summing to 4.3 min.", "r²SCAN+U search for the lowest filling of the orbitals, 2 runs (14 atoms, 16 k-points, spin-polarised, light settings): 4 to 10 s each on 4 vCPUs.", "r²SCAN+U relaxation (14 atoms, 7×7×7 k-mesh, spin-polarised, 5 steps): 4 s on one H100 GPU.", "r²SCAN+U single point, 3 runs (14 atoms, light settings): from 9 s (6×6×6 k-mesh) to 18 s (256 k-points, spin-polarised) on 4 vCPUs (AMD EPYC), summing to 43 s.", "r²SCAN+U single point, 10 runs (spin-polarised): from 10 s (28 atoms, 108 k-points, light settings) to 73 s (28 atoms, 392 k-points) on 16 vCPUs (AMD EPYC), summing to 5.2 min.", "r²SCAN+U relaxation, 2 runs (28 atoms, spin-polarised): 70 s (160 k-points, 6 steps) and 71 s (196 k-points, 9 steps) on 16 vCPUs (AMD EPYC).", "r²SCAN+U single point with band energies, 2 runs (14 atoms, 784 k-points, spin-polarised): 41 s (bands at 162 k-points) and 63 s (bands at 505 k-points) on 16 vCPUs (Intel Xeon).", "r²SCAN+U single point with band energies, 2 runs (14 atoms, 784 k-points, spin-polarised): 21 s (bands at 19 k-points) and 49 s (bands at 16 k-points) on 4 vCPUs.", "Together these used 2.9 vCPU-hours and 4 s of an H100."]}}